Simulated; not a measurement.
{"formula": "GeSi2S6", "space_group": "C2/c", "property": "dielectric response", "method": {"name": "r²SCAN perturbation theory, at 0 K", "program": "dft", "known_error": "In our tests against measurements, in r²SCAN, electronic permittivities of main-group and closed-shell compounds were typically 4% too high (65 crystals), and static ones under 20 were 4% off (85, mostly measured at room temperature)."}, "notes": ["The indices and the reflectance, at normal incidence, hold well below the gap and above the vibrations, and the polarisability is by Clausius and Mossotti's relation. A single permittivity is a mean over directions, and the single index and the reflectance follow from the mean electronic permittivity. The principal indices are listed lowest first, and the birefringence is their spread.", "Tensors have x along a and y in the plane of a and b, and a Born tensor is that of the atom at its site's listed position, with a row for each direction of the field. An element's sites are numbered in the structure's order.", "The listed frequencies are harmonic, at Γ and transverse, with each degenerate set given once. Stability away from Γ wasn't calculated.", "The remaining notes are on the crystal's structure and ground state.", "The gap in r²SCAN is typically 20 to 30% too narrow, by our tests."], "caution": "Some of these results are doubtful; see the notes after them.", "values": {"static_permittivity": 7.9, "electronic_permittivity": 5.2, "ionic_permittivity": 2.7, "refractive_index": 2.28, "principal_refractive_indices": [2.206, 2.289, 2.345], "birefringence": 0.139, "reflectance_below_the_gap": 0.152, "electronic_polarisability_Å3_per_formula_unit": 28.7, "static_permittivity_tensor": [[8.22, 0, 1.44], [0, 8.21, 0], [1.44, 0, 7.29]], "electronic_permittivity_tensor": [[5.39, 0, 0.24], [0, 5.24, 0], [0.24, 0, 4.98]], "born_charges_e": [{"site": "Ge", "mean": 3.02, "tensor": [[3.31, 0, 0.65], [0, 3.16, 0], [0.48, 0, 2.59]]}, {"site": "Si", "mean": 3.09, "tensor": [[3.3, 1.06, 0.16], [-1.03, 3.13, 0.63], [0.17, -0.42, 2.86]]}, {"site": "S1", "mean": -1.57, "tensor": [[-2.12, 0.42, -0.75], [0.61, -1.15, 0.46], [-0.77, 0.51, -1.45]]}, {"site": "S2", "mean": -1.45, "tensor": [[-1.64, -1.03, -0.27], [-0.73, -1.86, -0.43], [-0.17, -0.31, -0.86]]}, {"site": "S3", "mean": -1.58, "tensor": [[-1.19, 0.2, 0.53], [0.21, -1.7, -0.79], [0.53, -0.8, -1.84]]}], "infrared_active_frequencies_cm-1": [92, 99, 111, 116, 117, 144, 158, 174, 203, 209, 226, 246, 336, 342, 363, 369, 417, 431, 462, 491, 493, 512, 555, 564], "permittivity_that_each_adds": [0.03, 0.06, 0.14, 0.07, 0.12, 0.19, 0.37, 0.0, 0.16, 0.01, 0.03, 0.01, 0.01, 0.02, 0.19, 0.03, 0.1, 0.1, 0.32, 0.26, 0.19, 0.15, 0.12, 0.0], "other_optical_frequencies_cm-1": [40, 64, 76, 87, 98, 105, 126, 142, 142, 160, 171, 206, 207, 226, 243, 317, 361, 368, 386, 388, 422, 466, 488, 490, 507, 544, 569], "highest_polar_longitudinal_frequency_cm-1": 587}, "structure": {"cell": {"a": 12.438, "b": 12.749, "c": 5.824, "beta": 116.71}, "sites": [["Ge", "4e", 0, 0.2118, 0.25], ["Si", "8f", 0.2203, 0.4191, 0.3531], ["S", "8f", 0.0993, 0.1031, 0.5835], ["S", "8f", 0.1194, 0.2913, 0.1137], ["S", "8f", 0.1698, 0.4324, 0.6561]], "relaxed_in": "r²SCAN", "starting_structure": "a calculated one from the Alexandria database"}, "ground_state": {"method": "r²SCAN", "program": "dft", "energy_above_hull_meV_per_atom": 64, "magnetic_order": "none"}, "notes_on_the_results": {"notes": ["The k-mesh may be coarse for the vibrations. It wasn't refined further, since a small error in their forces would change the static permittivity by under 4%.", "Of the 2.70 that the ions add to the mean permittivity, 0.37 comes from the vibration at 158 cm⁻¹ (kinetic energy 62% S, 28% Ge and 10% Si), 0.32 from that at 462 cm⁻¹ (51% S and 49% Si) and 0.26 from that at 491 cm⁻¹ (60% Si and 39% S). The lowest vibration that adds 0.1 or more is at 111 cm⁻¹ (94% S), and adds 0.14. The polar vibrations' mean frequency, weighted by what each adds and taken over inverse squares, is 205 cm⁻¹. That leaves out those under 111 cm⁻¹, which together add only 0.09.", "The lowest optical vibration's kinetic energy is 74% S and 16% Ge, and the highest one's 64% Si and 36% S.", "The structure's symmetry forbids piezoelectricity."]}, "run_times": {"this_property": ["r²SCAN DFPT Γ-point phonons, permittivity and Born charges with their ground state (18 atoms, 45 k-points, further k-points of its own for the field's response): 58 s on 16 vCPUs (AMD EPYC)."]}}